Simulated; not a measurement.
{"what": "Modifying a surface, as before an etch: added HF, on bare Cu₂O(111)", "coverage": "12 HF molecules in the cell, which is 9.7 per nm², or 3 for each (1×1) cell of the unreconstructed face", "series": "The coverage changes, through 1, 3, 6, 9, 12 and 18 in the cell.", "method": "Plane-wave PAW DFT in our DFT code, with a smooth cutoff centred on 570 eV, a Γ-centred 2×2 mesh, a dipole correction, and Gaussian smearing of 0.02 eV, extrapolated to zero. Slabs and gases were relaxed in r²SCAN+rVV10. RPBE, rev-vdW-DF2 and HSE06 are single points on the r²SCAN+rVV10 structures and lattice, and of those only rev-vdW-DF2 has dispersion. The cell keeps the untreated lattice, so a modified layer can be strained. Energies have no zero-point, thermal or spin–orbit terms, and none is a barrier. Each slab's energy had a search for lower electronic states, spin-polarised ones included (a lighter one in HSE06). Each gas is the lowest of a few shapes, in each functional's own lowest spin, which needn't be the measured ground state.", "starting_surface": "Cu₆₄O₃₂, over 124.0 Å². The slab was cut from the bulk crystal, with 4 trilayers, of which the lowest 2 are held. Its back is bare and relaxed. This is the stoichiometric face, whose singly bonded Cu have sunk sideways, 1.6 Å from their sites, and move easily. A face without them may be more stable, and wasn't tried.", "search": "Basin hopping with short anneals, on the learned potentials PET-MAD-XS and PET-MAD-S (1.6), which have no spin, tried 14,414 structures, with the added atoms on the surface, in its bonds and beneath it. From the lowest, 200 more were tried on another learned potential. The lowest structures with other added elements were also tried here, first on a learned potential. The surface's own atoms could move, but none was added or lost. A structure didn't count if a molecule had come off (but for a hydride that hydrogen bonds hold), if two like added atoms had bonded, if one lay among the held atoms, or if it stood over 6 Å above the starting top. DFT calculated 20 of them and relaxed 18, with PET-MAD-S choosing the optimiser's steps. The lowest in this cell needn't be the real surface's form, nor one that it can reach.", "known_errors": "This surface's values haven't been checked against measurements. On elemental metals, r²SCAN+rVV10 overbound 14 measured adatoms by a mean 12% of their bonds (0.41 eV), and RPBE erred by 5%. Against nine measured enthalpies of reactions among main-group gases, the bare electronic energies were off by a mean 2% (0.16 eV) in r²SCAN+rVV10, 8% in RPBE, 5% in rev-vdW-DF2 and 2% in HSE06. Against four of tungsten's fluorides, which also lack spin–orbit coupling, r²SCAN+rVV10 overbound by a mean 7% (0.9 eV). Removal energies haven't been checked against measurements, and aren't etch rates. They can jump by several eV between coverages, with how well the hole heals. Of about 1,600 whose remaining atoms another calculation also reached, a fifth were over 10% lower with the rest in its lowest known form. RPBE's removal energies can be far below the others'. In one test each on Si, TiN and HfO₂, relaxing the slabs in RPBE at its own volume raised them by 1, 5 and 19% (up to 0.65 eV), which closed under a fifth of that difference. A second search, twice as hard and from another seed, ended over 0.05 eV a cell above or below the first in 3 of 78 plain overlayers, and in 33 of 76 rebuilt layers. Those 33 differed by a median 3% of the mean reaction energy (0.04 eV), and four by over 10%. On the same structures and one k-point, VASP differed from our DFT code by a mean 0.7% in both 173 reaction energies (0.01 eV) and 100 removal energies (0.03 eV). Lower structures can still have been missed. A rebuilt layer's shift of levels depends on the structure that its search ended in, which all the methods share. In 76 such layers a second search moved it by a mean 22% (0.24 eV) in r²SCAN+rVV10, and by up to 2 eV, with a change of sign. It moved 78 plain overlayers' shifts by a mean 4%, and seven of those by 0.05 to 0.5 eV. ", "lowest_structure_in_r²SCAN+rVV10": "Back bonds broken in the cell: 8. Added atoms that lie beneath a neighbour, other than H on N, O or a halogen: 0. Atoms other than H, N, O, S and halogens that lie over 1.2 Å from the starting places that they best match: 4 Cu (up to 1.7 Å). Still whole: 8 of the 12 HF. New bonds among the surface's own atoms: 16 Cu–Cu.", "reaction_energies_eV (negative is downhill)": [{"reaction": "HF(g) → HF(surface, split or whole)", "mean_from_the_starting_surface": {"r²SCAN+rVV10": -0.92, "RPBE": -0.53, "rev-vdW-DF2": -0.81, "HSE06": -0.82}, "methods_on_its_sign": "they agree", "mean_from_9_to_12_in_the_cell": {"r²SCAN+rVV10": -0.68, "RPBE": -0.27, "rev-vdW-DF2": -0.55, "HSE06": -0.47}}], "taking_off_an_atom": {"about": "The energy to take one atom of the surface into the gas, alone or with ligands from within 5 Å. PET-MAD-S ranked up to 12 unlike atoms that have enough within that reach, mostly with only their own and the nearest others, and DFT relaxed what the easiest of those left behind. That had no further search, so each value is an upper bound on its reaction's energy in this cell. A lone atom was taken from a modified site. Bonds and moves are net changes, since a like atom can drop into the hole. Only these products were tried.", "from_this_surface": [{"leaves_as": "CuF(g)", "its_unpaired_electrons_in_r²SCAN+rVV10": 0, "energy_eV": {"r²SCAN+rVV10": 3.23, "RPBE": 2.28, "rev-vdW-DF2": 2.82, "HSE06": 2.67}, "methods_on_the_sign": "they agree", "bonds_cut": {"Cu–Cu": 4, "Cu–O": 2, "F–H": 1}, "net_bonds_gained_by_the_rest": {"Cu–F": 1, "O–H": 1}, "its_ligands": "It had none of its 1 ligand, and took 1 from other atoms.", "atoms_tried": 5, "largest_move_of_the_rest_Å": 4.07}, {"leaves_as": "H₂O(g)", "its_unpaired_electrons_in_r²SCAN+rVV10": 0, "energy_eV": {"r²SCAN+rVV10": 1.27, "RPBE": 0.93, "rev-vdW-DF2": 1.32, "HSE06": 1.32}, "methods_on_the_sign": "they agree", "bonds_cut": {"Cu–O": 3, "F–H": 1}, "net_bonds_gained_by_the_rest": {"Cu–F": 3}, "its_ligands": "It had 1 of its 2 ligands, and took 1 from other atoms.", "atoms_tried": 5, "largest_move_of_the_rest_Å": 2.4}]}, "the_modified_layer": {"about": "All in r²SCAN+rVV10, as means over each group. For the surface's own atoms, two numbers are the values before and after the modification. Bonds are judged by distance. A back bond joins two of the starting surface's atoms, other than H and terminal groups, and counts as broken once it's 25% longer or another atom has gone into it. ICOHP (more negative for a stronger covalent bond, and not a bond energy) and the bond order ICOBI come from our DFT code's own, still provisional projection, and compare only between bonds of the same elements. Bader's charges are left out where their basins are in doubt. Löwdin's depend on the projection, and show only trends.", "added_atoms": [{"atoms": "8 F, bonded to 1 H", "height_over_those_Å": 0.17, "Bader_charge_e": -0.78, "Löwdin_charge_e": -0.47, "F–H": {"length_Å": 0.962, "ICOHP_eV": -8.8, "ICOBI": 0.6}}, {"atoms": "4 F, bonded to 1 Cu", "height_over_those_Å": 1.85, "Bader_charge_e": -0.75, "Löwdin_charge_e": -0.58, "F–Cu": {"length_Å": 1.846, "ICOHP_eV": -2.37, "ICOBI": 0.26}}, {"atoms": "8 H, bonded to 1 F", "height_over_those_Å": -0.17, "Bader_charge_e": 0.75, "Löwdin_charge_e": 0.48, "H–F": {"length_Å": 0.962, "ICOHP_eV": -8.8, "ICOBI": 0.6}}, {"atoms": "4 H, bonded to 1 O", "height_over_those_Å": 0.97, "Bader_charge_e": 0.68, "Löwdin_charge_e": 0.42, "H–O": {"length_Å": 0.994, "ICOHP_eV": -9.13, "ICOBI": 0.68}}], "lowest_and_highest_added_atom_over_the_starting_top_Å": [1.09, 2.38], "mean_distance_to_the_nearest_like_added_atom_Å": {"H": 2.31, "F": 2.46}, "the_surface's_atoms": [{"atoms": "4 Cu, bonded to 1 F of the added atoms", "rise_Å": 0.57, "Bader_charge_e": [0.32, 0.6], "change_of_Löwdin_charge_e": 0.17, "back_bonds_an_atom": {"before": 5.0, "kept": 3.0, "broken": 2.0, "new": {"Cu": 3.0}}, "kept_back_bonds": {"to": "Cu, O", "length_Å": [2.36, 2.596], "ICOHP_eV": [-1.28, -1.2], "ICOBI": [0.202, 0.161]}}, {"atoms": "4 O, bonded to 1 H of the added atoms", "rise_Å": 0.13, "Bader_charge_e": [-1.08, -1.22], "change_of_Löwdin_charge_e": 0.13, "back_bonds_an_atom": {"before": 3.0, "kept": 3.0}, "kept_back_bonds": {"to": "Cu", "length_Å": [1.8, 1.86], "ICOHP_eV": [-3.27, -2.58], "ICOBI": [0.43, 0.304]}}], "broken_back_bonds_in_the_cell": 8, "held_by_hydrogen_bonds_alone": {"HF": 8}}, "levels_eV": {"about": "The edges are the highest filled and lowest empty levels on the mesh, from the vacuum over the top face. The whole slab's are often states of its untreated back, so the upper half's take only levels with a third or more of their weight above about the starting slab's middle, and can jump by 1 eV or more as a level crosses that share. They are a thin slab's, which may be surface states, and aren't the bulk's ionisation energy or electron affinity.", "edges": {"r²SCAN+rVV10": {"before": {"whole_slab": [-5.18, -4.31], "upper_half": [-5.18, -4.31]}, "after": {"whole_slab": [-6.21, -5.29], "upper_half": [-6.21, -4.83]}}, "HSE06": {"before": {"whole_slab": [-5.82, -3.77], "upper_half": [-5.82, -3.77]}, "after": {"whole_slab": [-7.11, -5.0], "upper_half": [-7.11, -4.47]}}}, "rise_of_the_vacuum_level_over_the_held_atoms'_potential": {"r²SCAN+rVV10": 1.04, "RPBE": 1.08, "rev-vdW-DF2": 1.02, "HSE06": 1.27}}, "other_structures": {"others_that_r²SCAN+rVV10_relaxed_to_within_0.01_to_0.2_eV_a_cell": 5, "some_with_other_sites_or_bonds (which needn't be the next lowest)": [{"r²SCAN+rVV10_energy_above_this_one_eV_a_cell": 0.09, "added_atoms": "8 H bonded to 1 F; 4 F bonded to 1 Cu; 4 F bonded to 1 Cu and 1 H; 4 F bonded to 1 H; 4 H bonded to 1 O. Broken bonds of the surface's own: 7. New ones: 18."}]}, "structure": {"about": "Relaxed in r²SCAN+rVV10, in Cartesian Å, and without its 48 deepest atoms.", "cell": [[11.965, 0.0, 0.0], [-5.982, 10.362, 0.0], [0.0, 0.0, 28.0]], "added": ["F 6.64 4.50 12.96", "F -0.44 2.70 12.96", "F -2.36 9.74 12.96", "F 2.56 7.88 12.95", "H 7.44 4.91 12.60", "H -0.39 1.80 12.60", "H -1.55 10.14 12.60", "H 2.61 6.98 12.59", "H 6.92 0.93 12.17", "H -2.07 6.12 12.17", "H 2.83 4.24 12.16", "H 5.82 9.43 12.16", "F 7.81 1.30 12.14", "F 2.92 3.29 12.14", "F 5.93 8.48 12.13", "F -1.20 6.52 12.13", "F 8.57 5.49 11.80", "F 5.57 0.34 11.80", "F 2.69 5.71 11.80", "F -0.30 0.53 11.80", "H 5.88 3.91 11.67", "H -3.09 9.11 11.67", "H -0.27 3.65 11.67", "H 2.73 8.83 11.66"], "others": ["O -3.25 8.97 10.70", "O 5.72 3.78 10.70", "O -0.23 3.85 10.70", "O 2.77 9.03 10.69", "Cu 7.24 8.08 10.02", "Cu 4.23 2.90 10.02", "Cu -0.20 5.58 10.02", "Cu 8.78 0.40 10.02", "Cu 8.59 5.50 9.96", "Cu 5.60 0.33 9.96", "Cu 2.71 5.70 9.95", "Cu -0.28 0.52 9.95", "Cu -1.76 8.19 9.89", "Cu 1.19 2.96 9.89", "Cu 4.19 8.13 9.89", "Cu 7.20 3.00 9.89", "Cu 5.71 5.45 9.86", "Cu 2.72 0.27 9.86", "Cu -1.68 3.03 9.86", "Cu 1.32 8.21 9.86", "O -0.22 7.32 9.45", "O 8.75 2.13 9.45", "O 5.72 7.23 9.45", "O 2.72 2.05 9.45", "O 8.73 5.55 8.13", "O 5.74 0.37 8.13", "O 2.76 5.57 8.13", "O 11.74 0.39 8.13", "Cu -0.19 7.28 7.64", "Cu 5.78 7.26 7.64", "Cu 8.78 2.10 7.64", "Cu 2.79 2.08 7.64", "Cu -3.22 7.30 7.51", "Cu 5.75 2.12 7.50", "Cu 2.77 7.32 7.50", "Cu -0.23 2.14 7.50", "Cu 1.28 9.88 7.50", "Cu -1.71 4.69 7.49", "Cu -4.70 9.87 7.49", "Cu 4.27 4.69 7.49", "Cu 1.25 4.69 7.49", "Cu 4.24 9.87 7.49", "Cu -1.75 9.85 7.49", "Cu 7.22 4.67 7.49", "O 2.76 9.02 6.76", "O -3.24 9.00 6.76", "O -0.23 3.85 6.76", "O 5.74 3.82 6.76"]}, "beyond_DFT": {"method": "The RPA is exact exchange and the random-phase approximation's correlation on PBEsol's orbitals, in our DFT code, as single points without spin on the r²SCAN+rVV10 structures, and rSE adds renormalised single excitations. The slabs have one shifted k-point, or 2×2 where that needed a large correction, and 10 Å or more of vacuum, and the response a cutoff of 200 eV, with our DFT code's own corrections for the mesh and that cutoff. A 2×2 mesh moved three such energies by at most 2%, and six with large corrections by 1 to 22% (about 0.02 eV at most). 400 eV moved three on Si(100) by about 1%. These values haven't been checked against measurements.", "k_mesh": "1×1", "reaction": "HF(g) → HF(surface, split or whole)", "mean_from_the_starting_surface_eV": {"RPA": -0.81, "RPA+rSE": -0.96}}, "run_times": ["r²SCAN+rVV10 relaxation of the starting surface in our DFT code, with other functionals' single points (96 atoms): 4,288 s on 16 vCPUs (Intel Xeon).", "r²SCAN+rVV10 relaxations of a gas in our DFT code, with other functionals' single points, 3 runs (2 to 3 atoms): 533 to 1,851 s each on 8 vCPUs (AMD EPYC, Intel Xeon).", "r²SCAN+rVV10 relaxations with the treatment undone, in our DFT code (96 atoms): 680 s on 16 vCPUs (AMD EPYC 9755).", "HSE06 single points in our DFT code, from r²SCAN+rVV10's states (96 atoms): 1,711 s on 32 vCPUs (AMD EPYC).", "basin hopping on the learned potentials PET-MAD-XS and PET-MAD-S (1.6), 2 runs (120 atoms): 2,911 to 3,535 s each on 16 vCPUs (AMD EPYC, Intel Xeon).", "random changes to structures, with no calculation: 8 s on 4 vCPUs (Intel Xeon).", "relaxations with a learned potential, and not DFT, 2 runs (120 atoms): 3 to 48 s each on one shared H100.", "r²SCAN+rVV10 relaxations of a coverage's candidates in our DFT code, with other functionals' single points (120 atoms): 17,142 s on 16 vCPUs (Intel Xeon).", "r²SCAN+rVV10 relaxations of the surfaces that products leave behind, in our DFT code, with other functionals' single points (118 atoms): 10,238 s on 16 vCPUs (Intel Xeon).", "HSE06 single points in our DFT code, from r²SCAN+rVV10's states (120 atoms): 165 s on one H100.", "the RPA on PBEsol's orbitals, in our DFT code, 2 runs (96 to 120 atoms): 60 to 71 s each on one H100.", "the RPA on PBEsol's orbitals, in our DFT code (2 atoms): 10 s on one H200."]}